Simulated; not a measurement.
{"formula": "HgGa2S4", "space_group": "I-4", "property": "relaxed structure and ground state", "method": {"name": "rev-vdW-DF2", "program": "VASP 6.6.1", "in_general": "The crystal is relaxed with density functional theory in VASP, a plane-wave PAW code, using rev-vdW-DF2, a nonlocal van der Waals functional, with spin. DFT starts from a learned potential's guess (PET-MAD or PET-OMat) where that lies near the starting structure, and from the starting structure too where the guess goes far. A few collinear magnetic orders are tried wherever a moment survives, and the relaxation keeps the starting symmetry unless such an order lowers it. All this is at 0 K, for perfectly ordered crystals, without zero-point energy, spin–orbit coupling or a Hubbard U. VASP gives the energies, forces and stresses, and our own optimiser moves the atoms and the cell, with the stress corrected for the finite cutoff."}, "structure": {"cell": {"a": 5.558, "c": 10.301}, "sites": [["Hg", "2a", 0, 0, 0], ["Ga", "2b", 0, 0, 0.5], ["Ga", "2c", 0, 0.5, 0.25], ["S", "8g", 0.2244, 0.2345, 0.6396]], "relaxed_in": "rev-vdW-DF2", "starting_structure": "a measured one from the Crystallography Open Database", "before_relaxation": {"space_group": "I-4", "cell": {"a": 5.511, "c": 10.239}, "sites": [["Hg", "2a", 0, 0, 0], ["Ga", "2b", 0, 0, 0.5], ["Ga", "2c", 0, 0.5, 0.25], ["S", "8g", 0.2282, 0.2325, 0.6374]]}}, "values": {"volume_Å3_per_atom": 22.73, "density_g_per_cm3": 4.89, "formation_energy_eV_per_atom": -0.574, "band_gap_eV": 1.51, "least_direct_gap_eV": 1.51, "magnetic_order": "none"}, "measured": ["Measured at an unlisted temperature: a = 5.511 Å and c = 10.239 Å (Schwer and Krämer, Zeitschrift für Kristallographie 190, 103, 1990; COD 8104319). The relaxed volume is 2.3% larger. In the measured cell, the relaxed fractional coordinates put every atom within 0.04 Å of its measured place."], "notes_on_the_results": {"notes": ["Relaxed HgGa₂S₄: space group I-4, 7 atoms in the primitive cell, 22.73 Å³ per atom, 4.89 g/cm³", "Neighbours: Hg has 4 S at 2.57 Å [HgS₄ tetrahedron]. Ga1 has 4 S at 2.31 Å [GaS₄ tetrahedron, angles 103 to 113°]. Ga2 has 4 S at 2.31 Å [GaS₄ tetrahedron, angles 104 to 121°]. S has 2 Ga at 2.31 Å (110° apart) and 1 Hg at 2.57 Å. The shortest Hg–Ga distance is 3.79 Å and Ga–Ga 3.79 Å.", "Formation energy: −0.574 eV per atom, from β-Hg (space group I4/mmm; rev-vdW-DF2 puts this form 18 meV per atom lower than α-Hg), α-Ga (space group Cmce) and orthorhombic S₈ (space group Fddd).", "Magnetism: no moments survive from a start with parallel spins.", "Band gap (rev-vdW-DF2): 1.51 eV, direct, at Γ."]}, "run_times": {"this_calculation": ["VASP, rev-vdW-DF2 single point, 2 runs (7 atoms): 25 s (32 k-points, spin-polarised, light settings) and 35 s (128 k-points) on 16 vCPUs (Intel Xeon).", "The learned potential PET-OMat, finite-difference Hessian to precondition DFT's relaxation (7 atoms): 10 s on 4 vCPUs (Intel Xeon).", "VASP, rev-vdW-DF2 relaxation (7 atoms, 32 k-points, 3 steps): 65 s on 16 vCPUs (AMD EPYC).", "VASP, rev-vdW-DF2 single point with band energies (7 atoms, 4×4×4 k-mesh, bands at 83 k-points): 63 s on 16 vCPUs (Intel Xeon).", "Together these used 51 vCPU-minutes."]}}